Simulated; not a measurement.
{"formula": "SrZnIn", "space_group": "Pnma", "property": "orbital make-up of the electronic states", "method": {"name": "r²SCAN, with Löwdin's projections of the states", "program": "our DFT code", "known_error": "In our tests on 61 crystals, our DFT code and VASP agreed within 0.05 eV on a centre and 1 point on a share nine times in ten, but another choice of orbitals often changes a share by 10 to 60% of itself, and typically moves a centre by 0.1 eV, or by 0.3 for an early metal's d and 0.7 for a metal's p."}, "notes": ["Our DFT code projects the states on free atoms' orbitals, made orthogonal by Löwdin's method, and our own script averages over energy, so counts and shares are approximate.", "A shell's centre is the mean energy of the middle 80% of its filled states, over all its element's atoms, and its marks are the means around their 10% and 90% points. Its count includes its share of the bonds, so a formally empty shell has one too.", "In our tests against measurement (in arXiv:1505.05245 and arXiv:2007.11150), r²SCAN put the d states of Zn and Cd 1.6 to 3.2 eV too high.", "Energies are from the Fermi level, and states are counted down to −17 eV. A shell may have gaps between its marks, so its centre is a mean and needn't be a level. Weight in a distant band can pull a mark far out, and the centre too.", "Densities of states are of both spins, and are converged to about 5%, except beside narrow peaks and in dips. Those at the Fermi level are averaged over about 0.1 eV, so beside a steep edge they take in its tail.", "The rest of the states lies in shells that aren't named, such as most elements' outer s, or in no orbital, as between the atoms. Most metals' empty p shells aren't projected on, so their neighbours' counts and shares take in part of that weight.", "The empty d shell of Sr is projected on for the shares, and not for the counts.", "The d shell of Sr is wide enough to take in part of the neighbours' states, so its weight at the Fermi level can be too high.", "These states are calculated without spin–orbit coupling, which would split In 5p."], "values": {"filled_shells": {"Zn 3d": {"electrons_per_atom": 10.0, "centre_eV": -7.23, "lower_mark_eV": -7.4, "upper_mark_eV": -7.1}, "In 5s": {"electrons_per_atom": 1.6, "centre_eV": -5.39, "lower_mark_eV": -7.5, "upper_mark_eV": -2.4}, "In 5p": {"electrons_per_atom": 3.3, "centre_eV": -1.63, "lower_mark_eV": -4.7, "upper_mark_eV": -0.3}}, "states_at_the_fermi_level_per_eV_per_atom": 0.56, "mean_states_per_eV_per_atom_in_ranges_from_the_fermi_level": {"−1.5 to 0 eV": 0.57, "−0.3 to 0 eV": 0.5, "0 to 0.3 eV": 0.43, "0 to 1.5 eV": 0.4}, "shares_at_the_fermi_level_percent": {"In 5p": 49, "Sr 4d": 37, "In 5s": 2, "Zn 3d": 1, "the rest": 11}, "states_at_the_fermi_level_per_eV_per_atom_of_its_element": {"Sr 4d": 0.63, "Zn 3d": 0.011, "In 5s": 0.03, "In 5p": 0.83}}, "structure": {"cell": {"a": 7.918, "b": 4.833, "c": 8.309}, "sites": [["Sr", "4c", 0.0059, 0.25, 0.2056], ["Zn", "4c", 0.306, 0.25, 0.9142], ["In", "4c", 0.1909, 0.25, 0.5852]], "relaxed_in": "r²SCAN", "starting_structure": "a calculated one from the Open Quantum Materials Database"}, "ground_state": {"method": "r²SCAN", "program": "our DFT code", "energy_above_hull_meV_per_atom": 4, "magnetic_order": "none"}, "notes_on_the_results": {"notes": ["Within 1.5 eV of the Fermi level the density of states, per eV and atom and averaged over about 0.1 eV, is highest (0.74) at −0.80 eV. It stays above half of that from −1.63 to +0.23 eV, which reaches beyond those 1.5 eV. Within 1.5 eV of the Fermi level it is lowest (0.23) at +0.80 eV."]}, "run_times": {"this_property": ["Our DFT code, r²SCAN single point with density of states, 2 runs (12 atoms, 200 k-points, 1,008-point k-mesh for the density of states): 36 to 47 s each on 16 vCPUs (AMD EPYC).", "Of these, the runs added for the analysis of the shells (methods run: r²SCAN) used 9.6 vCPU-minutes.", "Of these, the runs added for the analysis of the Fermi level (methods run: r²SCAN) used 13 vCPU-minutes.", "A calculation may also rest on runs that weren't added for it."]}}